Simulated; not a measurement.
{"formula": "Cs2PdSe8", "space_group": "I4_1/acd", "property": "relaxed structure and ground state", "method": {"name": "vdW-DF3-opt2", "program": "VASP 6.6.1", "in_general": "The crystal is relaxed with density functional theory in VASP, a plane-wave PAW code, using vdW-DF3-opt2, a nonlocal van der Waals functional, with spin. DFT starts from a learned potential's guess (PET-MAD or PET-OMat) where that lies near the starting structure, and from the starting structure too where the guess goes far. A few collinear magnetic orders are tried wherever a moment survives, and the relaxation keeps the starting symmetry unless such an order lowers it. All this is at 0 K, for perfectly ordered crystals, without zero-point energy, spin–orbit coupling or a Hubbard U. VASP gives the energies, forces and stresses, and our own optimiser moves the atoms and the cell, with the stress corrected for the finite cutoff."}, "values": {"volume_Å3_per_atom": 32.37, "density_g_per_cm3": 4.68, "formation_energy_eV_per_atom": -0.485, "band_gap_eV": 1.03, "least_direct_gap_eV": 1.03, "magnetic_order": "none"}, "structure": {"origin_choice": 2, "cell": {"a": 14.932, "c": 12.775}, "sites": [["Cs", "16f", 0.113, 0.363, 0.125], ["Pd", "8a", 0, 0.25, 0.375], ["Se", "32g", 0.0339, 0.0894, 0.8862], ["Se", "32g", 0.0955, 0.0025, 0.3449]], "relaxed_in": "vdW-DF3-opt2", "starting_structure": "a calculated one from the Materials Project", "before_relaxation": {"space_group": "I4_1/acd", "origin_choice": 2, "cell": {"a": 15.221, "c": 13.165}, "sites": [["Cs", "16f", 0.1156, 0.3656, 0.125], ["Pd", "8a", 0, 0.25, 0.375], ["Se", "32g", 0.0289, 0.0917, 0.8841], ["Se", "32g", 0.0928, 0.0047, 0.3404]]}}, "notes_on_the_results": {"notes": ["Relaxed Cs₂PdSe₈: space group I4_1/acd, 44 atoms in the primitive cell, 32.37 Å³ per atom, 4.68 g/cm³", "Neighbours: Cs has 10 Se at 3.59 to 4.11 Å and 2 Pd at 3.99 Å [2 more Se at 4.65 Å]. Pd has 4 Se at 2.45 Å [PdSe₄ square]. Se1 has 1 Se at 2.39 Å, 1 Pd at 2.45 Å (Se–Se–Pd 111°) and 3 Cs (1 at 3.59, 1 at 3.61 and 1 at 3.82 Å). Se2 has 2 Se at 2.39 and 2.43 Å (104° apart) and 2 Cs at 3.77 and 4.11 Å.", "Formation energy: −0.485 eV per atom, from bcc Cs (space group Im-3m), fcc Pd (space group Fm-3m, ferromagnetic in vdW-DF3-opt2, unlike the real metal) and trigonal Se (space group P3_121).", "Magnetism: no moments survive from a start with parallel spins.", "Band gap (vdW-DF3-opt2): 1.03 eV, direct, at a point near k = (1, 0, 0.12). Here k is in the reciprocal axes of the conventional cell."]}, "run_times": {"this_calculation": ["The learned potential PET-MAD, first guess at the structure, which DFT may not use (44 atoms): 11 s on 4 vCPUs (Intel Xeon).", "VASP, vdW-DF3-opt2 single point, 2 runs (44 atoms): 6.1 min (3×3×3 k-mesh) and 7.5 min (4 k-points, spin-polarised, light settings) on 32 vCPUs (AMD EPYC).", "The learned potential PET-OMat, finite-difference Hessian to precondition DFT's relaxation (44 atoms): 10 s on 4 vCPUs (AMD EPYC).", "VASP, vdW-DF3-opt2 relaxation (44 atoms, 4 k-points, 6 steps): 21 min on 32 vCPUs (AMD EPYC).", "VASP, vdW-DF3-opt2 single point with band energies (44 atoms, 2×2×2 k-mesh, bands at 51 k-points): 32 min on 32 vCPUs (AMD EPYC).", "Together these used 36 vCPU-hours."]}}